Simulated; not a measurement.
{"reaction": "GeF4(PMe3) → GeF4 + PMe3", "what": "Loss of PMe3 from tetrafluoro(trimethylphosphine)germanium as a neutral molecule, in the gas", "ligands": {"PMe3": "trimethylphosphine"}, "about": "Each species is calculated as one uncharged molecule in vacuum, in its lowest form found, whatever its form in a real solid, liquid or vapour. Molecules are chosen to fill series, and some have never been made.", "series": ["Loss of PMe3 from MF4(PMe3) as a neutral molecule, in the gas", "Loss of L from GeF4L as a neutral molecule, in the gas"], "method": {"program": "The DFT code, in Gaussian basis sets, with all electrons and scalar relativity (X2C).", "structures": "Shapes, conformers and spins were searched with the learned potential OrbMol-v2. The lowest few of each spin were then relaxed in PBE0-D3(BJ), which also gave the harmonic vibrations. That used x2c-TZVPPall on C and H, and the energies' basis on other atoms.", "energies": "Single points on those structures, each with a search for lower electronic states, in x2c-TZVPPall (quadruple zeta from K on) with added diffuse functions, and with no counterpoise correction. Open shells are unrestricted, and so is a singlet where that lowers it. Each species has the spin that is lowest in ωB97M-V, which is the main method. ωB97M(2) is a double hybrid.", "CCSD(T)": "On restricted Hartree–Fock orbitals, in x2c-TZVPPall, plus MP2's change on going to x2c-QZVPPall with added diffuse functions. Hf to Hg instead have cc-pwCVTZ-PP and cc-pwCVQZ-PP, with core potentials. The valence is correlated, with any shells just under it, and the rest is frozen. It isn't extrapolated to a complete basis.", "thermal_terms": "An ideal gas at 1 bar, of rigid rotors with PBE0-D3(BJ)'s unscaled harmonic vibrations. The entropy of modes under about 100 cm⁻¹ is damped by Grimme's formula. Only one conformer counts, so entropies and free energies of floppy molecules are rough. All the methods share these terms, and the spin–orbit shift.", "charges_and_bond_orders": "Intrinsic charges and spin populations come from the DFT code's own form of intrinsic atomic orbitals, and bond orders are Wiberg–Mayer indices in similar orbitals.", "spin_orbit_coupling": "Only degenerate radicals' first-order lowering is counted, from their PBE0 orbitals, or for a free atom from the DFT code's built-in PBE atom."}, "check_against_measurements": "This reaction counts as unchecked, as the check had too few cases like it. On 25 measured binding enthalpies of neutral ligands (mostly CO on transition metals, and amines and ethers on group 13), ωB97M-V is off by a mean of 13 kJ/mol (12%), and misses the marks that were set beforehand.", "check_of_the_search": "Of 139 random reactions that were searched again, with 2.5 times the effort and other random starts, 0 of 263 species and 2 of 32 saddles came out over 4 kJ/mol lower. The largest fall in a barrier was 41 kJ/mol (13%). The reaction enthalpies moved by a mean of 0.1 kJ/mol (0.04%). That leaves out 1 whose repeat hadn't ended.", "products_less_reactants": {"enthalpy_at_298_K_kJ_per_mol": {"ωB97M-V": 76.0, "PBE0-D3(BJ)": 85.5, "r²SCAN-D4": 89.6, "ωB97M(2)": 72.4, "CCSD(T)": 66.2}, "agreement": "The 5 values agree on its sign. They span 23 kJ/mol, or 31% of ωB97M-V's.", "its_parts_kJ_per_mol": {"ωB97M-V electronic energy": 82.2, "spin–orbit shift": 0.0, "PBE0-D3(BJ) zero-point energy": -4.7, "heating to 298 K": -1.6}, "PBE0-D3(BJ)_entropy_at_298_K_J_per_mol_K": 150, "ωB97M-V_Gibbs_energy_at_1_bar_kJ_per_mol": {"298 K": 31, "500 K": -1, "700 K": -34}, "D3(BJ)_dispersion's_part_of_PBE0's_value_kJ_per_mol": 15.3}, "the_broken_bond_in_PBE0-D3(BJ)": {"ligand": "PMe3", "distances_Å": {"Ge–P": 2.422}, "bond_order": 0.6, "relaxed_force_constant_N_per_m": 100, "ligand's_intrinsic_charge_e": 0.51, "ligand's_Bader_charge_e": 0.37, "electronic_energy_to_part_the_unrelaxed_fragments_kJ_per_mol": 213, "their_relaxation_afterwards_kJ_per_mol": {"the rest": -99, "the ligand": -23}}, "ceilings_on_the_rate": {"method": "A rough ceiling, as no path was searched: the equilibrium constant, times the rate at which the two products would rejoin if every collision of hard spheres 5 Å across did so, and at most kT/h. A barrier to rejoining, a change of spin or the need to line up makes the real rate lower, perhaps by powers of ten. It's the forward rate alone, in the high-pressure limit, so a small molecule at a reactor's pressure can be far slower, and a surface far faster. The rates aren't checked against measurements, and an error of 10 kJ/mol changes one 8-fold at 300 °C. The methods share their entropies, whose error can be tenfold too, and isn't in the spread.", "200 °C": {"log10_of_the_rate_per_s": {"ωB97M-V": 9.4, "PBE0-D3(BJ)": 8.4, "r²SCAN-D4": 7.9, "ωB97M(2)": 9.8, "CCSD(T)": 10.5}, "spread_across_methods_in_powers_of_ten": 2.6, "in_ωB97M-V": {"set_by": "the products' parting", "ΔH_kJ_per_mol": 73, "log10_of_the_prefactor_of_exp(−ΔH/RT)_per_s": 17.5}}, "300 °C": {"log10_of_the_rate_per_s": {"ωB97M-V": 10.9, "PBE0-D3(BJ)": 10.0, "r²SCAN-D4": 9.7, "ωB97M(2)": 11.2, "CCSD(T)": 11.8}, "spread_across_methods_in_powers_of_ten": 2.1, "in_ωB97M-V": {"set_by": "the products' parting", "ΔH_kJ_per_mol": 71, "log10_of_the_prefactor_of_exp(−ΔH/RT)_per_s": 17.4}}, "400 °C": {"log10_of_the_rate_per_s": {"ωB97M-V": 11.9, "PBE0-D3(BJ)": 11.2, "r²SCAN-D4": 10.9, "ωB97M(2)": 12.2, "CCSD(T)": 12.7}, "spread_across_methods_in_powers_of_ten": 1.8, "in_ωB97M-V": {"set_by": "the products' parting", "ΔH_kJ_per_mol": 70, "log10_of_the_prefactor_of_exp(−ΔH/RT)_per_s": 17.3}}}, "species": [{"species": "GeF4(PMe3)", "name": "tetrafluoro(trimethylphosphine)germanium", "formula": "C3H9F4GeP", "spin": "singlet", "starts_relaxed": {"by the learned potential": 40, "by DFT, until clearly higher": 2}, "in_PBE0-D3(BJ)": {"bonds_to_the_centre": [{"ligand": "F", "count": 3, "distances_Å": {"Ge–F": 1.747}, "bond_order": 0.6, "relaxed_force_constant_N_per_m": 340, "ligand's_intrinsic_charge_e": -0.57}, {"ligand": "F", "count": 1, "distances_Å": {"Ge–F": 1.721}, "bond_order": 0.66, "relaxed_force_constant_N_per_m": 439, "ligand's_intrinsic_charge_e": -0.55}, {"ligand": "PMe3", "count": 1, "distances_Å": {"Ge–P": 2.422}, "bond_order": 0.6, "relaxed_force_constant_N_per_m": 100, "ligand's_intrinsic_charge_e": 0.51}], "angles_degrees": {"F–Ge–F": [95, 119], "F–Ge–P": [85, 180]}, "centre's_charge_e": {"intrinsic": 1.75, "Bader": 2.55}, "dipole_moment_D": 8.55, "highest_filled_level_eV": -8.27, "orbital_gap_eV": 7.6, "zero_point_energy_kJ_per_mol": 325.8, "entropy_at_298_K_J_per_mol_K": 469, "strongest_harmonic_infrared_bands_[cm⁻¹,km/mol]": [[304, 159], [681, 219], [711, 148], [972, 75], [986, 58]], "atoms_Å": "Ge 0.000 0.000 0.000; F -0.799 -0.728 -1.373; F -0.052 1.736 0.197; F -1.286 -0.310 1.101; F 1.184 -0.928 0.891; C 1.309 1.487 -2.918; P 1.818 0.436 -1.540; C 3.195 1.272 -0.723; C 2.475 -1.086 -2.255; H 0.499 0.993 -3.455; H 0.935 2.430 -2.518; H 2.140 1.679 -3.598; H 3.546 0.645 0.096; H 4.013 1.463 -1.419; H 2.835 2.214 -0.309; H 2.807 -1.737 -1.446; H 1.677 -1.590 -2.800; H 3.309 -0.881 -2.928"}}, {"species": "GeF4", "name": "germanium tetrafluoride", "formula": "F4Ge", "spin": "singlet", "starts_relaxed": {"by the learned potential": 16, "by DFT, until clearly higher": 3}, "in_PBE0-D3(BJ)": {"bonds_to_the_centre": [{"ligand": "F", "count": 4, "distances_Å": {"Ge–F": 1.686}, "bond_order": 0.72, "relaxed_force_constant_N_per_m": 540, "ligand's_intrinsic_charge_e": -0.51}], "angles_degrees": {"F–Ge–F": [109]}, "centre's_charge_e": {"intrinsic": 2.05, "Bader": 2.73}, "dipole_moment_D": 0.0, "highest_filled_level_eV": -12.75, "orbital_gap_eV": 10.66, "zero_point_energy_kJ_per_mol": 25.7, "entropy_at_298_K_J_per_mol_K": 303, "strongest_harmonic_infrared_bands_[cm⁻¹,km/mol]": [[265, 124], [795, 334]], "atoms_Å": "Ge 0.000 0.000 0.000; F 1.228 -0.919 -0.701; F 0.504 1.603 0.133; F -0.352 -0.608 1.533; F -1.380 -0.076 -0.965"}}, {"species": "PMe3", "name": "trimethylphosphine", "formula": "C3H9P", "smiles": "CP(C)C", "spin": "singlet"}], "run_times": ["search over shapes, conformers and spins, with the learned potential OrbMol-v2, 3 runs (5 to 18 atoms): 15 to 158 s each on 4 vCPUs (AMD EPYC).", "PBE0-D3(BJ) relaxations and vibrations, in the DFT code (18 atoms): 240 s on 8 vCPUs (Intel Xeon).", "single points in four functionals, with PBE0's charges and bond orders, in the DFT code (18 atoms): 141 s on 8 vCPUs (AMD EPYC).", "PBE0-D3(BJ) relaxations and vibrations, in the DFT code, 2 runs (5 to 13 atoms): 23 to 91 s each on 4 vCPUs (AMD EPYC).", "single points in four functionals, with PBE0's charges and bond orders, in the DFT code, 2 runs (5 to 13 atoms): 18 to 56 s each on 4 vCPUs (AMD EPYC).", "CCSD(T) in a triple-zeta basis, and MP2 in a quadruple-zeta one, in the DFT code, 2 runs (13 to 18 atoms): 18 to 974 s each on 16 vCPUs (AMD EPYC).", "CCSD(T) in a triple-zeta basis, and MP2 in a quadruple-zeta one, in the DFT code (5 atoms): 12 s on 8 vCPUs (AMD EPYC).", "PBE0-D3(BJ) single points of the two unrelaxed fragments, in the DFT code (5 atoms): 11 s on 4 vCPUs (AMD EPYC)."]}